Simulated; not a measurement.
{"series": "Loss of dmae from Al(dmae)Z2 as a radical, in the gas", "what_changes": "the ligand Z, which stays", "about": "These values are gathered from the members' own records, and the series may have further members that aren't given here. A pair of members is compared in the methods that have both. The methods disagree on it if two put it in opposite orders, each by more than any stated margin, and it's otherwise too close to tell if one is within that margin. Signs are counted likewise. A percentage is null where the mean size is within the margin. Agreement between methods doesn't show that they're right.", "quantities": [{"quantity": "the reaction's enthalpy at 298 K, in kJ/mol", "methods_and_checks": ["Single points, in Gaussian bases, on PBE0-D3(BJ) structures, with shared vibrational and spin–orbit terms. CCSD(T) is in a triple-zeta basis, with MP2's correction to quadruple zeta. A member may never have been made. The check that follows covers only the members that are marked as within it. On 36 measured main-group bond enthalpies (nearly all to H, halogens or alkyls, and none of them to Ga or In), ωB97M-V is off by a mean of 10 kJ/mol (3.1%), and passes the marks that were set beforehand."], "members": [{"member": "AlMe2(dmae) (Z = Me)", "ωB97M-V": 581.2, "PBE0-D3(BJ)": 536.9, "r²SCAN-D4": 525.1, "ωB97M(2)": 580.5, "CCSD(T)": 589.4}, {"member": "AlCl2(dmae) (Z = Cl)", "ωB97M-V": 603.3, "PBE0-D3(BJ)": 561.9, "r²SCAN-D4": 546.9, "ωB97M(2)": 603.2, "CCSD(T)": 613.6}, {"member": "Al(dmae)3 (Z = dmae, 2-dimethylaminoethoxo)", "ωB97M-V": 531.3, "PBE0-D3(BJ)": 476.0, "r²SCAN-D4": 461.5, "ωB97M(2)": 517.3}], "agreement": {"margin": 4.0, "all methods": {"on_each_member's_sign": {"agree": 3, "disagree": 0}, "on_each_pair's_order": {"agree": 3, "disagree": 0}}, "PBE0-D3(BJ) against ωB97M-V": {"on_each_member's_sign": {"agree": 3, "disagree": 0}, "on_each_pair's_order": {"agree": 3, "disagree": 0}, "mean_difference": -47.0, "mean_absolute_difference_as_percent_of_the_mean_size": 8.2, "mean_absolute_difference_in_changes_between_members_as_percent_of_their_mean_size": 19.3}, "r²SCAN-D4 against ωB97M-V": {"on_each_member's_sign": {"agree": 3, "disagree": 0}, "on_each_pair's_order": {"agree": 3, "disagree": 0}, "mean_difference": -60.8, "mean_absolute_difference_as_percent_of_the_mean_size": 10.6, "mean_absolute_difference_in_changes_between_members_as_percent_of_their_mean_size": 19.0}, "ωB97M(2) against ωB97M-V": {"on_each_member's_sign": {"agree": 3, "disagree": 0}, "on_each_pair's_order": {"agree": 3, "disagree": 0}, "mean_difference": -4.93, "mean_absolute_difference_as_percent_of_the_mean_size": 0.9, "mean_absolute_difference_in_changes_between_members_as_percent_of_their_mean_size": 19.3}, "CCSD(T) against ωB97M-V": {"on_each_member's_sign": {"agree": 2, "disagree": 0}, "on_each_pair's_order": {"agree": 1, "disagree": 0}, "mean_difference": 9.25, "mean_absolute_difference_as_percent_of_the_mean_size": 1.6, "mean_absolute_difference_in_changes_between_members_as_percent_of_their_mean_size": 9.5}}}]}